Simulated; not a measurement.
{"formula": "Fe2Co4GaSi", "space_group": "R-3m", "property": "magnetic ground state among collinear orders", "method": {"name": "r²SCAN", "program": "dft", "known_error": "On metals of V to Ni other than oxides and halides in our tests, it told rightly whether a magnet has a net moment or is an antiferromagnet in 82 of 96, made strong magnets' net moments 14% too large on average, and gave moments to 13 of 22 that have no magnetic order. Its competing phases and elements may have used one too. Put on one zero, their energies agreed within 0.13 meV per atom in nine of ten, but about one magnetic run in fifty ended in another state."}, "notes": ["The moments are spins alone, and a site's is that within a sphere whose radius is about 0.4 of its atom's shortest bond.", "A label such as Co1 counts that element's sites, in the structure's order.", "The polarisation is averaged over about 0.1 eV.", "r²SCAN can give a metal moments that are too large, or that the real one lacks, and can choose the wrong order."], "caution": "Some of these results are doubtful; see the notes after them.", "structure": {"cell": {"a": 3.982, "c": 19.518}, "sites": [["Fe", "6c", 0, 0, 0.2505], ["Co", "6c", 0, 0, 0.1276], ["Co", "6c", 0, 0, 0.3779], ["Ga", "3a", 0, 0, 0], ["Si", "3b", 0, 0, 0.5]], "relaxed_in": "r²SCAN", "starting_structure": "a calculated one from the Materials Project"}, "values": {"magnetic_order": "ferromagnetic", "kind_of_order_is_decided_in_this_method": true, "net_moment_μB_per_formula_unit": 11.0, "magnetisation_T": 1.44, "site_moments_μB": {"Fe": 3.0, "Co1": 1.37, "Co2": 1.45, "Ga": -0.05}, "spin_polarisation_at_fermi_level_percent": 100, "whole_band_gap_of_the_insulating_spin_eV": 0.7, "list_of_orders": [{"order": "parallel spins", "energy_meV_per_magnetic_atom": 0}, {"order": "spins opposed in none of the Co1–Fe pairs at 2.40 Å, none of the Co2–Fe pairs at 2.42 Å, none of the Co1–Fe pairs at 2.46 Å and all of the Co2–Fe pairs at 2.49 Å", "energy_meV_per_magnetic_atom": 101}, {"order": "spins opposed in all of the Co1–Fe pairs at 2.40 Å, none of the Co2–Fe pairs at 2.42 Å, none of the Co1–Fe pairs at 2.46 Å and none of the Co2–Fe pairs at 2.49 Å", "energy_meV_per_magnetic_atom": 102}]}, "ground_state": {"method": "r²SCAN", "program": "dft", "energy_above_hull_meV_per_atom": 0}, "notes_on_the_results": {"notes": ["By their coarse meshes of k-points, the list's energies can be several meV off.", "This is the lowest state found from 34 collinear starts. The list's distances and energies, per Fe or Co atom, are from rougher runs with fewer k-points, on the structure relaxed from parallel spins. With the two compared states relaxed and with the full k-points, the best other state of short period (spins opposed in all of the Co1–Fe pairs at 2.40 Å, none of Co2–Fe at 2.42 Å, none of Co1–Fe at 2.46 Å and all of Co2–Fe at 2.49 Å) lies 181 meV per Fe or Co atom higher. An order that turns over less often, as with two layers up and two down, or unevenly, as with one spin in four, lies closer to parallel spins, at +96 meV per Fe or Co atom with the full k-points, but isn't counted as the best other state. At least one more order whose period is longer than the shortest in its direction lies closer too, and isn't counted either. The list leaves out further states, from +187 up.", "It is a half-metal, with its gap in the minority spin."]}}